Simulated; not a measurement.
{"formula": "ScSiSe3", "space_group": "R-3", "property": "shifts of the vibrations at Γ with pressure", "method": {"name": "harmonic modes at Γ, from force constants by displacements in r²SCAN+rVV10, in cells with 2% less and more volume, with the shape and atoms relaxed", "program": "The DFT code, with our own scripts for the modes and their slopes", "known_error": "In our tests on 14 insulators without moments, half of 62 measured slopes, all under 10 cm⁻¹ per GPa, were met within 0.4, and nine in ten within 1.1."}, "notes": ["A Grüneisen parameter is −d ln ν/d ln V, and a slope is that times the frequency over the bulk modulus, both at zero pressure and 0 K.", "In our tests, two codes' Grüneisen parameters differed by up to 0.15 for lines above 170 cm⁻¹, and mostly by up to 0.4 for those from 90 to 150, and none under 90 was compared. For a line near 90 cm⁻¹ that pressure softens fast, they were −5.9 and −4.4.", "Polar modes are taken at their transverse frequencies.", "The remaining notes are on the crystal's structure and ground state.", "The gap in r²SCAN+rVV10 is typically 20 to 30% too narrow, by our tests."], "values": {"highest_mode_slope_cm-1_per_GPa": 2.5, "highest_mode_gruneisen_parameter": 0.11, "least_gruneisen_parameter_of_modes_from_50_cm-1": 0.1, "modes": [{"frequency_cm-1": 79, "symmetry": "Ag", "allowed_in": "Raman", "gruneisen_parameter": 0.8, "slope_cm-1_per_GPa": 2.3, "kinetic_energy_and_motion": "Se 73%, Sc 27%; turns Si₂Se₆ groups"}, {"frequency_cm-1": 109, "symmetry": "Eu", "allowed_in": "infrared", "gruneisen_parameter": 0.6, "slope_cm-1_per_GPa": 2.6, "kinetic_energy_and_motion": "Se 90%; bends Si₂Se₆ groups"}, {"frequency_cm-1": 110, "symmetry": "Eg", "allowed_in": "Raman", "gruneisen_parameter": 0.5, "slope_cm-1_per_GPa": 2.2, "kinetic_energy_and_motion": "Se 91%"}, {"frequency_cm-1": 119, "symmetry": "Eg", "allowed_in": "Raman", "gruneisen_parameter": 0.6, "slope_cm-1_per_GPa": 2.9, "kinetic_energy_and_motion": "Se 92%"}, {"frequency_cm-1": 137, "symmetry": "Au", "allowed_in": "infrared", "gruneisen_parameter": 0.1, "slope_cm-1_per_GPa": 0.6, "kinetic_energy_and_motion": "Se 52%, Si 35%; bends Si₂Se₆ groups"}, {"frequency_cm-1": 143, "symmetry": "Au", "allowed_in": "infrared", "gruneisen_parameter": 0.5, "slope_cm-1_per_GPa": 2.9, "kinetic_energy_and_motion": "Se 100%; bends Si₂Se₆ groups"}, {"frequency_cm-1": 150, "symmetry": "Eg", "allowed_in": "Raman", "gruneisen_parameter": 0.2, "slope_cm-1_per_GPa": 1.0, "kinetic_energy_and_motion": "Se 87%; bends Si₂Se₆ groups"}, {"frequency_cm-1": 152, "symmetry": "Eu", "allowed_in": "infrared", "gruneisen_parameter": 0.3, "slope_cm-1_per_GPa": 2.0, "kinetic_energy_and_motion": "Se 94%; bends Si₂Se₆ groups"}, {"frequency_cm-1": 158, "symmetry": "Ag", "allowed_in": "Raman", "gruneisen_parameter": 0.9, "slope_cm-1_per_GPa": 5.3, "kinetic_energy_and_motion": "Se 100%; bends Si₂Se₆ groups"}, {"frequency_cm-1": 193, "symmetry": "Ag", "allowed_in": "Raman", "gruneisen_parameter": 1.0, "slope_cm-1_per_GPa": 7.2, "kinetic_energy_and_motion": "Sc 73%, Se 27%; stretches Sc–Se"}, {"frequency_cm-1": 199, "symmetry": "Eu", "allowed_in": "infrared", "gruneisen_parameter": 0.66, "slope_cm-1_per_GPa": 4.9, "kinetic_energy_and_motion": "Sc 78%, Se 22%; stretches Sc–Se"}, {"frequency_cm-1": 211, "symmetry": "Ag", "allowed_in": "Raman", "gruneisen_parameter": 0.27, "slope_cm-1_per_GPa": 2.1, "kinetic_energy_and_motion": "Se 99%; stretches Si–Se symmetrically"}, {"frequency_cm-1": 236, "symmetry": "Eg", "allowed_in": "Raman", "gruneisen_parameter": 0.67, "slope_cm-1_per_GPa": 6.0, "kinetic_energy_and_motion": "Sc 85%; stretches Sc–Se"}, {"frequency_cm-1": 250, "symmetry": "Au", "allowed_in": "infrared", "gruneisen_parameter": 0.49, "slope_cm-1_per_GPa": 4.6, "kinetic_energy_and_motion": "Se 46%, Sc 31%, Si 23%; stretches Si–Se symmetrically"}, {"frequency_cm-1": 304, "symmetry": "Au", "allowed_in": "infrared", "gruneisen_parameter": 0.21, "slope_cm-1_per_GPa": 2.4, "kinetic_energy_and_motion": "Sc 41%, Si 33%, Se 26%; stretches Sc–Se"}, {"frequency_cm-1": 406, "symmetry": "Eg", "allowed_in": "Raman", "gruneisen_parameter": 0.25, "slope_cm-1_per_GPa": 3.8, "kinetic_energy_and_motion": "Si 82%, Se 16%; stretches Si–Se antisymmetrically"}, {"frequency_cm-1": 415, "symmetry": "Eu", "allowed_in": "infrared", "gruneisen_parameter": 0.25, "slope_cm-1_per_GPa": 3.9, "kinetic_energy_and_motion": "Si 82%, Se 18%; stretches Si–Se antisymmetrically"}, {"frequency_cm-1": 571, "symmetry": "Ag", "allowed_in": "Raman", "gruneisen_parameter": 0.11, "slope_cm-1_per_GPa": 2.5, "kinetic_energy_and_motion": "Si 99%; stretches Si–Si"}], "bulk_modulus_GPa": 27, "percent_change_of_axes_for_1_percent_of_volume": {"a": 0.14, "c": 0.73}}, "structure": {"cell": {"a": 6.492, "c": 19.977}, "sites": [["Sc", "6c", 0, 0, 0.1664], ["Si", "6c", 0, 0, 0.4437], ["Se", "18f", -0.0004, 0.34, 0.5857]], "relaxed_in": "r²SCAN+rVV10", "starting_structure": "a guess, made by putting other elements into another crystal's structure, and relaxing or resizing it with learned potentials"}, "ground_state": {"method": "r²SCAN+rVV10", "program": "dft", "energy_above_hull_meV_per_atom": 0, "magnetic_order": "none"}, "notes_on_the_results": {"notes": ["A separate calculation of its harmonic spectrum, by frozen waves, found no imaginary mode at its own wavevectors."]}, "run_times": {"this_property": ["r²SCAN+rVV10 relaxation in a fixed cell, 5 runs (10 atoms, 196 k-points): from 9 s (1 step) to 19 s (5 steps) on 16 vCPUs (AMD EPYC), summing to 63 s.", "r²SCAN+rVV10 finite-difference Γ-point phonons with their ground state, 3 runs (10 atoms, 81 k-points): 50 to 70 s each on 16 vCPUs (AMD EPYC), summing to 3.1 min.", "Together these used 66 vCPU-minutes."]}}